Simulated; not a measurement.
{"formula": "InAlN2", "space_group": "I-42d", "property": "point defect", "of": {"defect": "Mg on Al's site"}, "method": {"name": "r²SCAN supercell at one k-point, searched from several starting structures in PBEsol, corrected for its size, and set against HSE06's band edges", "program": "VASP 6.6.1, with our DFT code for the band edges and the permittivity, and pydefect 0.10.1 for the correction", "known_error": "Twenty-four acceptors' levels were 0.26 eV from measured ones on average, and mostly too deep, and localised holes were up to 0.8 eV too deep; formation energies were 0.5 eV off for Schottky and Frenkel pairs, nearly all in halides, and a like calculation of neutral oxygen vacancies was 0.8 eV off."}, "notes": ["Charges from +3 to −1 were calculated, in a supercell of 80 atoms whose images lie 10.3 Å apart. There, at one mean-value k-point, away from Γ, VASP relaxed 14 defect structures with PBEsol, and then, with r²SCAN, the best at each charge that the defect held. A relaxation stops, often at its first step in the second functional, once it is predicted to gain under 4 meV more in the first or 8 meV in the second, and that gain is counted. One that runs out of steps may have up to 50 meV left. The size correction (after Kumagai and Oba) uses a static permittivity of 10.1 to 10.4 by axis.", "The remaining notes are on the crystal's structure and ground state.", "The gap in r²SCAN is typically 20 to 30% too narrow, by our tests."], "caution": "Some of these results are doubtful; see the notes after them.", "values": {"host_band_gap_eV": 2.54, "stable_charges": null, "transition_levels": [{"charges": "+2/+1", "above_valence_band_eV": null, "below_conduction_band_eV": null}, {"charges": "+1/0", "above_valence_band_eV": null, "below_conduction_band_eV": null}, {"charges": "0/-1", "above_valence_band_eV": 0.67, "below_conduction_band_eV": 1.86, "kind": "hole localised at the defect"}], "formation_energy_with_fermi_level_at_valence_band_top_eV": {"+2": 1.92, "+1": null, "0": 1.99, "-1": 2.66}, "formation_energy_with_fermi_level_in_mid_gap_eV": 1.39, "growth_for_these_energies": {"chemical_potentials_from_elements_at_0_K_eV": {"Mg": -1.4, "Al": -3.06}, "in_equilibrium_with": ["the phases into which the crystal would decompose, in its place", "elemental In", "solid AlN from the Materials Project", "solid Mg₃N₂ from the Materials Project"]}, "unpaired_electrons": {"+2": 1, "+1": 0, "0": 1, "-1": 0}}, "structure": {"cell": {"a": 4.707, "c": 9.184}, "sites": [["In", "4a", 0, 0, 0], ["Al", "4b", 0, 0, 0.5], ["N", "8d", 0.2985, 0.25, 0.125]], "relaxed_in": "r²SCAN", "starting_structure": "a calculated one from the Alexandria database"}, "ground_state": {"method": "r²SCAN", "program": "our DFT code", "energy_above_hull_meV_per_atom": 35, "magnetic_order": "none"}, "notes_on_the_results": {"notes": ["Aligned by the mean electrostatic potential, HSE06's valence-band top lies 0.59 eV below r²SCAN's, and its conduction-band bottom 0.11 eV above r²SCAN's, whose gap is 1.84 eV with the supercell's settings. Unless it is said below, a deep level stays put while those edges move, so its depth changes by that edge's shift.", "The charges' crossing (+2/−1) lies 0.25 eV above the valence-band top. At the level (0/−1) the hole is localised on a single N (one with 1 Al, 2 In and 1 Mg neighbours). Its energy is taken from the orbital that it empties, in the distorted cell with that orbital filled, since r²SCAN would spread it out, and moves with the valence-band top from r²SCAN to HSE06. In our tests holes that spread this far over their neighbours came out 0.2 to 0.3 eV too deep in a cell of the usual size.", "At a charge of −1, it has 4 N at 2.03 Å, where Al had 4 N at 1.90 Å. At a charge of +2, with one unpaired electron and 83% of the atoms' spin on two N, it has 4 N at 1.93 to 2.09 Å, where Al had 4 N at 1.90 Å, and lies 0.3 Å off the site, and 2 N atoms have moved 0.9 Å off their sites. At a charge of 0 the defect has the localised hole. 45% of its orbital is on one N, with 7% on another N nearby. The first N's bond to Al, of 1.85 Å, lengthens by 0.03 Å, its bond to Mg, of 2.03 Å, lengthens by 0.13 Å, and its 2 bonds to In, of 2.12 Å, lengthen by 0.03 Å.", "By these energies the crystal can't form from N₂ at 1000 K and 1 bar (−1.03 eV for N), so, of the growths that its competing phases allow, the one that needs the least of that gas is taken, whether or not it is the best. These energies put the crystal 35 meV per atom above its competing phases of other formulas, so it is taken as level with them, which narrows the chemical potentials' range or fixes them.", "The following capture's numbers are only for information, and aren't settled, since the carrier is loosely trapped, and in GaN such a one's emission came out 0.8 eV too low. At a charge of 0 the defect can capture an electron from the conduction-band bottom, which frees 1.86 eV. The atoms then move, by 1.4 amu^½ Å in mass-weighted distance, and give 0.39 eV to phonons, so the emission peaks at 1.47 eV. Of that relaxation, 0.14 eV is the correction for the cell's size, mostly for the ions' polarisation beyond it. The motion and its forces are only those within the cell. By the forces that set off that motion, the phonons' mean energy is 60 meV, and so the Huang–Rhys factor is 6.6. That makes the band 0.36 eV wide at half its height in the cold, and 0.40 eV at 300 K. The two states' parabolas cross 1.4 eV up, which is the classical barrier to capture without light. Any error in HSE06's gap passes into these energies.", "These further numbers aren't settled. A state at a charge of +3 isn't counted, since this method can't put a further, loosely held hole on the same footing as the trapped first one. If it is counted, then by r²SCAN's own states, at +3, +2, +1, 0 and −1, without the trapped one, (+3/+2) lies 0.18 eV above the valence-band top.", "The closed shell at a charge of +1 came out unstable beside a stable open one, from whose structure it wasn't started. So a lower form or spin of it may have been missed, and its energy and levels aren't settled.", "These numbers aren't settled, and are only for information. The charges that came out stable are +2, 0 and −1. With the Fermi level at the valence-band top, the formation energy came out at 2.65 eV at a charge of +1. Counted from the valence-band top, the runs put the level (+2/0) at 0.04 eV.", "Its structure at a charge of +1 isn't described here, and may differ by bonds that are broken or made. Only the nearest neighbours are listed, so longer bonds may be left out. HSE06 often makes so wide a gap too narrow, by a few tenths of an eV or, in the widest, by over 2 eV, so levels may lie further from one edge or both than is given, and one just inside the true gap may be missed. The edges' error also passes into the formation energies of charged states, and of those with a shallow or localised carrier.", "The remaining notes are on the crystal's structure and ground state.", "Another structure of this formula, one from the Materials Project in space group Pna2_1, lies 22 meV per atom below the crystal."]}, "run_times": {"this_property": ["Our DFT code, r²SCAN single point (8 atoms, 5×5×5 k-mesh): 5 s on 4 vCPUs (AMD EPYC).", "Our DFT code, HSE06 single point (8 atoms, 5×5×5 k-mesh): 16 s on 16 vCPUs (AMD EPYC).", "Our DFT code, r²SCAN single point with band energies (8 atoms, 6×6×6 k-mesh, bands at 4 k-points): 7 s on 4 vCPUs (AMD EPYC).", "Our DFT code, r²SCAN DFPT Γ-point phonons, permittivity and Born charges with their ground state (8 atoms, 128 k-points, further k-points of its own for the field's response): 21 s on 16 vCPUs (AMD EPYC).", "pydefect, finite-size charge corrections, 18 runs: 2 to 4 s each on 4 vCPUs (AMD EPYC), summing to 39 s.", "Its runs, timed or not, include those on the perfect crystal, and any on an element, but not those behind its hull of competing phases."]}}